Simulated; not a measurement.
{"material": "PtSeS on In₂Se₃-tet", "family": "stacked monolayers of unlike semiconductors", "design": {"first": "In2Se3-tet", "second": "PtSeS"}, "what": "The band offsets of one monolayer on another. The barrier for an electron is the second sheet's conduction edge less the first's, and for a hole the first's valence edge less the second's. Where a sheet's two faces are of different elements, the one named last faces the other sheet. A polar sheet's free structure may be given either way up. No sheet's stability was tested. Structures are Cartesian, in Å.", "method": "Each free sheet is relaxed in r²SCAN+rVV10 within its structure type, after a rough relaxation in PBEsol. Its band edges against the vacuum are HSE06's, with r²SCAN's shift by spin–orbit coupling. A slightly strained common cell, relaxed in r²SCAN+rVV10, adds the dipole that joining makes. It stands for a twisted or incommensurate stack, on which the spacing and binding depend. The sheets' mixing of states and screening of each other are left out, as are excitons, and an alloy is one ordered cell. All is in VASP, without spin polarisation.", "check_against_measurements": {"summary": "No barrier for electrons was scored against a measurement in this family. Five between dichalcogenides of Mo, W or Pt were missed by 0.07 eV on average (Baranowski 2017, Li 2021, Catanzaro 2023, Zhao 2024, Zhang 2025). The one that was found for another sheet, from MoS₂ into BN, is converted from two measurements for holes that disagree (Xing 2020, Huberich 2026), and the calculation is 1.3 eV under their mean. The barrier for holes failed its check, mostly through doubtful measurements that it missed by up to 2.8 eV, as from WSe₂ into SnS₂ (Zribi 2019). It was 0.4 to 0.5 eV too small into BN from three dichalcogenides (Ulstrup 2019, Sushko 2020, Magorrian 2022), and 0.4 too large from MoSe₂ into PbI₂ (Xiao 2020). From WS₂ into GaS it is 0.97 eV, against 0.58 for stoichiometric GaS and 0.92 for a sulphur-poor film (Lu 2021). The least change below is a guess from those misses. No binding energy was checked.", "properties": {"barrier for electrons": {"bar": "unchecked", "least_change_taken_as_resolved": "0.6 eV"}}, "failed": {"barrier for holes": "an error in a change of 1.12 eV, against a bar of 0.35 and 1.07 for predicting no change, mostly through three doubtful measurements among nine"}}, "caution": "Some of these results are doubtful; see the notes after them.", "first": {"name": "In2Se3-tet", "formula": "In2Se3", "structure_type": "the polar α form, whose octahedral In is nearer the other sheet for oct, and whose tetrahedral In for tet", "edges_against_the_facing_vacuum_eV": {"r2SCAN": {"valence": -5.31, "conduction": -4.104}, "HSE06": {"valence": -5.556, "conduction": -3.999}, "HSE06_with_spin_orbit_shift": {"valence": -5.501, "conduction": -3.997}}, "edges_in_this_cell's_zone": ["Γ", "Γ"], "gap_eV": 1.504, "least_direct_gap_eV": 1.504, "vacuum_rise_from_far_to_facing_side_eV": -1.433, "before_relaxing": {"symbols": ["Se", "In", "Se", "In", "Se"], "cell": [[4.0348, 0.0, 0.0], [-2.0174, 3.494239, 0.0], [0.0, 0.0, 20.217328]], "positions": [[0.0, 0.0, 7.0], [0.0, 2.329493, 8.199109], [0.0, 2.329493, 10.819109], [2.0174, 1.164746, 12.018218], [0.0, 0.0, 13.217328]]}, "relaxed": {"symbols": ["Se", "In", "Se", "In", "Se"], "cell": [[4.032916, 0.0, 0.0], [-2.016458, 3.492607, 0.0], [0.0, 0.0, 20.744168]], "positions": [[0.0, 0.0, 7.0], [-0.0, 2.328405, 8.237844], [-0.0, 2.328405, 10.748834], [2.016458, 1.164202, 12.42927], [0.0, 0.0, 13.744168]]}}, "second": {"name": "PtSeS", "formula": "PtSeS", "structure_type": "octahedra, like CdI₂", "edges_against_the_facing_vacuum_eV": {"r2SCAN": {"valence": -6.623, "conduction": -4.838}, "HSE06": {"valence": -6.923, "conduction": -4.655}, "HSE06_with_spin_orbit_shift": {"valence": -6.786, "conduction": -4.675}}, "edges_in_this_cell's_zone": ["Γ", "0.45 Å⁻¹ from Γ"], "gap_eV": 2.111, "least_direct_gap_eV": 2.29, "vacuum_rise_from_far_to_facing_side_eV": 0.744, "before_relaxing": {"symbols": ["S", "Pt", "Se"], "cell": [[3.4463, 0.0, 0.0], [-1.72315, 2.984583, 0.0], [0.0, 0.0, 16.970596]], "positions": [[-0.0, 1.989722, 7.0], [0.0, 0.0, 8.359818], [1.72315, 0.994861, 9.970596]]}, "relaxed": {"symbols": ["S", "Pt", "Se"], "cell": [[3.606292, 0.0, 0.0], [-1.803146, 3.12314, 0.0], [0.0, 0.0, 16.576884]], "positions": [[-0.0, 2.082093, 7.0], [-0.0, 0.0, 8.224162], [1.803146, 1.041047, 9.576884]]}}, "alignment": "type II, with electrons in PtSeS and holes in In₂Se₃-tet, 0.95 eV apart", "barriers_from_first_into_second_eV": {"electron": -0.558, "hole": 1.165}, "stack": {"principal_strains": [[0.0164, 0.0164], [-0.0156, -0.0156]], "spacing_A": 3.388, "rigid_binding_meV_per_A2": 13.09, "rise_of_second_sheet_by_the_dipole_eV": 0.12, "before_relaxing": {"symbols": ["Se", "In", "Se", "In", "Se", "Se", "In", "Se", "In", "Se", "Se", "In", "Se", "In", "Se", "S", "Pt", "Se", "S", "Pt", "Se", "S", "Pt", "Se", "S", "Pt", "Se"], "cell": [[7.099809, 0.0, 0.0], [3.549905, 6.148616, 0.0], [0.0, 0.0, 26.660052]], "positions": [[0.0, 0.0, 13.744168], [2.366603, 0.0, 12.506324], [2.366603, 0.0, 9.995334], [4.733206, 4.099077, 8.314898], [0.0, 0.0, 7.0], [3.549905, 2.049539, 13.744168], [5.916508, 2.049539, 12.506324], [5.916508, 2.049539, 9.995334], [4.733206, 0.0, 8.314898], [3.549905, 2.049539, 7.0], [7.099809, 4.099077, 13.744168], [2.366604, 4.099077, 12.506324], [2.366604, 4.099077, 9.995334], [1.183301, 2.049539, 8.314898], [7.099809, 4.099077, 7.0], [3.859904, 2.219539, 17.083168], [2.084952, 3.244308, 18.30733], [2.084953, 1.194769, 19.660052], [7.409809, 2.219539, 17.083168], [5.634857, 3.244308, 18.30733], [5.634857, 1.194769, 19.660052], [5.634857, 5.293847, 17.083168], [0.31, 0.17, 18.30733], [3.859905, 4.269077, 19.660052], [9.184761, 5.293847, 17.083168], [3.859904, 0.17, 18.30733], [7.409809, 4.269077, 19.660052]]}, "relaxed": {"symbols": ["Se", "In", "Se", "In", "Se", "Se", "In", "Se", "In", "Se", "Se", "In", "Se", "In", "Se", "S", "Pt", "Se", "S", "Pt", "Se", "S", "Pt", "Se", "S", "Pt", "Se"], "cell": [[7.099809, 0.0, 0.0], [3.549905, 6.148616, 0.0], [0.0, 0.0, 26.708515]], "positions": [[0.004159, 0.000649, 13.690554], [2.365563, -0.006646, 12.47374], [2.368719, -0.002743, 9.955373], [4.73656, 4.099543, 8.292895], [0.000587, 0.00065, 7.004042], [3.546232, 2.046942, 13.656328], [5.924138, 2.051147, 12.478742], [5.918632, 2.051869, 9.958949], [4.732362, -0.001659, 8.292802], [3.551682, 2.050237, 7.002542], [7.101158, 4.101096, 13.693598], [2.362733, 4.104807, 12.47699], [2.365608, 4.100149, 9.957412], [8.285214, 2.051196, 8.292777], [7.101209, 4.098526, 7.0], [3.866176, 2.221883, 17.084762], [2.082868, 3.243809, 18.318399], [2.080458, 1.192308, 19.704395], [7.4098, 2.215698, 17.061298], [5.636441, 3.246177, 18.319907], [5.633158, 1.194594, 19.704931], [5.629997, 5.297383, 17.062281], [0.306503, 0.169365, 18.314135], [3.858241, 4.268081, 19.704765], [9.180377, 5.292564, 17.063033], [3.857442, 0.169021, 18.319641], [7.410931, 4.269512, 19.708515]]}}, "notes_on_the_results": {"warnings": ["One barrier is too near zero for this method to settle the type of alignment."]}, "run_times": ["r²SCAN+rVV10 relaxation of a free sheet in VASP, on 8×8 k-points (5 atoms): 721 s on 16 vCPUs (AMD EPYC).", "r²SCAN and HSE06 bands of a free sheet in VASP, on 12×12 k-points (5 atoms): 525 s on 16 vCPUs (Intel Xeon).", "r²SCAN bands of a free sheet with spin–orbit coupling in VASP, on 24×24 k-points (5 atoms): 746 s on 16 vCPUs (AMD EPYC).", "r²SCAN+rVV10 relaxation of a free sheet in VASP, on 9×9 k-points (3 atoms): 334 s on 16 vCPUs (Intel Xeon).", "r²SCAN and HSE06 bands of a free sheet in VASP, on 18×18 k-points (3 atoms): 274 s on 16 vCPUs (AMD EPYC).", "r²SCAN bands of a free sheet with spin–orbit coupling in VASP, on 36×36 k-points (3 atoms): 374 s on 16 vCPUs (Intel Xeon).", "r²SCAN+rVV10 search for the stack's spacing in VASP, on 3×3 k-points (27 atoms): 965 s on 16 vCPUs (AMD EPYC).", "r²SCAN+rVV10 relaxation of the stack in VASP, on 3×3 k-points (27 atoms): 1,348 s on 16 vCPUs (AMD EPYC).", "r²SCAN+rVV10 energy and dipole of the stack in VASP, on 3×3 k-points (27 atoms): 309 s on 16 vCPUs (AMD EPYC).", "r²SCAN+rVV10 energy and dipole of the stack's lower sheet in VASP, on 3×3 k-points (15 atoms): 213 s on 16 vCPUs (AMD EPYC).", "r²SCAN+rVV10 energy and dipole of the stack's upper sheet in VASP, on 3×3 k-points (12 atoms): 172 s on 16 vCPUs (AMD EPYC)."]}